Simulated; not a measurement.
{"formula": "Cu3(OH)2F4", "space_group": "P2_1/c", "property": "a calculation that gave no result", "of": {"calculation": "Bader's analysis"}, "method": {"name": "Bader's analysis, for the crystal as relaxed in r²SCAN+U (U = 3 eV on Cu)", "program": "dft"}, "notes": ["The remaining notes are on the crystal's structure and ground state.", "In our tests on five chlorides and bromides, the gap in r²SCAN with a U was up to 1.5 eV too narrow. We have tested no fluoride, whose gap may be several eV too narrow.", "r²SCAN+U can choose the wrong magnetic order, or give one to a crystal that really has none."], "caution": "The crystal's structure or ground state is in some doubt; see the notes after the results.", "structure": {"cell": {"a": 5.489, "b": 4.775, "c": 9.849, "beta": 121.38}, "sites": [["Cu", "2a", 0, 0, 0], ["Cu", "4e", 0.335, 0.0423, 0.8245], ["O", "4e", 0.3327, 0.1736, 0.0143], ["H", "4e", 0.3335, 0.1291, 0.5427], ["F", "4e", 0.0378, 0.208, 0.1801], ["F", "4e", 0.3254, 0.6472, 0.1505]], "relaxed_in": "r²SCAN+U (U = 3 eV on Cu)", "starting_structure": "a measured one from the Crystallography Open Database"}, "ground_state": {"method": "r²SCAN+U", "program": "dft", "energy_above_hull_meV_per_atom": 0, "magnetic_order": "antiferromagnetic", "kind_of_order_is_decided_in_this_method": false}, "notes_on_the_results": {"notes": ["The DFT code has no result, since this run didn't finish.", "The remaining notes are on the crystal's structure and ground state.", "The magnetic order is undecided, since the lowest states are too close to rank with confidence.", "The gap depends on the order: in r²SCAN+U and on the same k-points, another state, with a net moment of 1.0 μB per formula unit, has a gap that is 0.09 eV wider."]}, "run_times": {"this_calculation": ["r²SCAN+U single point with Bader charges, stopped by an error, 3 runs (22 atoms, 192 k-points, spin-polarised): 98 s to 3.4 min each on 16 vCPUs (AMD EPYC), summing to 7.2 min."]}}